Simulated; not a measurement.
{"formula": "Sc5Ga2Si", "space_group": "I4/mcm", "property": "electric field gradients and quadrupole couplings", "method": {"name": "r²SCAN", "program": "dft", "known_error": "In our tests on 74 crystals, none a known magnet or with a U, 83 quadrupole couplings lay typically 10% from the measured ones, but small ones can be far off, and in four salts with nearly degenerate d orbitals Fe's Mössbauer splittings were mostly 1.6 to 3 times too large."}, "notes": ["The gradients are for atoms at rest. Vzz is the tensor's principal value of largest size. A coupling is the size of eQVzz/h, for the isotope's tabulated quadrupole moment Q (Stone, IAEA, INDC(NDS)-0833, 2021). A site's number counts its element's sites in the structure's order.", "The gradients are those of the magnetic state, whose order, uneven filling of the orbitals or slight distortion can give a site a gradient or an asymmetry that the structure's symmetry forbids. Where it makes a site's atoms differ, the largest is given. An NQR line leaves out the hyperfine field of that order, which would split it."], "caution": "Some of these results are doubtful; see the notes after them.", "values": {"sites": {"Sc1": {"Vzz_1e21_V_per_m2": 5.64, "asymmetry": 0.0, "isotope": "45Sc", "quadrupole_coupling_size_MHz": 30.0, "highest_NQR_line_MHz": 6.43}, "Sc2": {"Vzz_1e21_V_per_m2": -1.08, "asymmetry": 0.41, "isotope": "45Sc", "quadrupole_coupling_size_MHz": 5.74, "highest_NQR_line_MHz": 1.21}, "Ga": {"Vzz_1e21_V_per_m2": -4.33, "asymmetry": 0.94, "Vzz_axis": "at right angles to c", "isotope": "69Ga", "quadrupole_coupling_size_MHz": 17.9, "highest_NQR_line_MHz": 10.2}, "Si": {"Vzz_1e21_V_per_m2": 0.76, "asymmetry": 0.0}}}, "structure": {"cell": {"a": 7.186, "c": 12.574}, "sites": [["Sc", "4c", 0, 0, 0], ["Sc", "16l", 0.1648, 0.6648, 0.1494], ["Ga", "8h", 0.3712, 0.8712, 0], ["Si", "4a", 0, 0, 0.25]], "relaxed_in": "r²SCAN", "starting_structure": "a calculated one from the Alexandria database"}, "ground_state": {"method": "r²SCAN", "program": "dft", "energy_above_hull_meV_per_atom": 49, "magnetic_order": "ferromagnetic", "kind_of_order_is_decided_in_this_method": false}, "notes_on_the_results": {"notes": ["By Löwdin's projections, Ga's p orbital along the axis of Vzz holds 1.04 electrons, and the two across it 0.93 each on average. These counts move charge from anions to cations, so they compare only between sites with like neighbours, and to about 0.03 electron. In our tests an imbalance of under 0.2 electron followed the gradient poorly.", "At Sc1, Sc2 and Si, a coarser mesh of k-points may change the gradient by up to a quarter, or by 0.04 × 10²¹ V/m² where it is small.", "Where the asymmetry is near 1, Vzz's sign and axis say little.", "The remaining notes are on the crystal's structure and ground state.", "The magnetic order is undecided, since the lowest states are too close to rank with confidence. DFT often gives a metal weak moments that the real one lacks, so this one's may not be real."]}, "run_times": {"this_property": ["r²SCAN single point with electric field gradients, 2 runs (16 atoms, spin-polarised): 39 s (600 k-points) and 42 s (288 k-points) on 16 vCPUs.", "r²SCAN single point (16 atoms, 288 k-points, spin-polarised): 34 s on 16 vCPUs (AMD EPYC).", "Together these used 31 vCPU-minutes."]}}